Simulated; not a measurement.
{"formula": "Ca8AsP3I4", "space_group": "R-3m", "property": "point defect", "of": {"defect": "O on P's site"}, "method": {"name": "HSE06 supercell at one k-point, with the atoms held where r²SCAN+rVV10 left them after a search in PBEsol, and corrected for its size", "program": "VASP 6.6.1, with our DFT code for the band gap and the permittivities, and pydefect 0.10.1 for the correction"}, "notes": ["Charges from +1 to −1 were calculated, in a supercell of 64 atoms whose images lie 12.4 Å apart. There, at one mean-value k-point, away from Γ, VASP relaxed eleven defect structures with PBEsol, and then, with r²SCAN+rVV10, the best at each charge that the defect held. A relaxation stops, often at its first step in the second functional, once it is predicted to gain under 4 meV more in the first or 8 meV in the second, and that gain is counted. One that runs out of steps may have up to 50 meV left. The size correction (after Kumagai and Oba) uses a static permittivity of 9.9 to 11.7 by axis.", "Only the nearest neighbours are listed, so longer bonds may be left out.", "The remaining notes are on the crystal's structure and ground state.", "The gap in r²SCAN+rVV10 is typically 20 to 30% too narrow, by our tests."], "caution": "Some of these results are doubtful; see the notes after them.", "structure": {"cell": {"a": 8.6, "c": 22.118}, "sites": [["Ca", "6c", 0, 0, 0.2697], ["Ca", "18h", 0.1648, 0.8352, 0.6026], ["As", "3a", 0, 0, 0], ["P", "9e", 0.5, 0, 0], ["I", "3b", 0, 0, 0.5], ["I", "9d", 0.5, 0, 0.5]], "relaxed_in": "r²SCAN+rVV10", "starting_structure": "a calculated one from the Alexandria database"}, "values": {"host_band_gap_eV": 2.27, "stable_charges": [1, 0], "further_charges_may_be_stable": true, "transition_levels": [{"charges": "+1/0", "above_valence_band_eV": null, "below_conduction_band_eV": null}]}, "ground_state": {"method": "r²SCAN+rVV10", "program": "our DFT code", "energy_above_hull_meV_per_atom": 1, "magnetic_order": "none"}, "notes_on_the_results": {"notes": ["VASP then ran HSE06 on two of the defect's structures and on the perfect cell, with the atoms held. Those are the states that were stable in r²SCAN or might become so, and the hybrid hasn't tested any other charge. The valence-band top is the perfect cell's highest level, moved by r²SCAN's step from its k-point to the true top, and the gap of 2.3 eV is HSE06's by our DFT code. These values leave out spin–orbit coupling, which narrows the ground state's gap by 0.06 eV.", "As the Fermi level rises through the gap, the defect's charge goes from +1 to 0. (+1/0) isn't settled: at a charge of 0, the search for a trapped electron found only one that has at most a quarter of its orbital on any one atom, and whose depth this method can't give. Such a carrier can still be a small polaron that one atom shares with its neighbours. By r²SCAN or r²SCAN+rVV10, with the self-interaction taken out, most that we examined had over two thirds of their orbital on seven atoms. It isn't known whether the defect can turn negative.", "Counting from the valence-band top, the study from r²SCAN+rVV10's energies, in the same gap, has (+1/0) not settled.", "At a charge of +1, it has 3 Ca at 2.26 Å, where P had 6 Ca at 2.85 Å (of which 3 Ca are now 3.40 to 3.51 Å away), and lies 0.6 Å off the site.", "In HSE06 some of the charge is in a band at a charge of 0, so that state is left out.", "At a charge of −1 the extra electrons spread widely from each of the search's usual starting structures that settled in PBEsol, whose conduction band lies too low. So four distorted starting structures were relaxed again at a k-point where that band lies 0.35 eV higher. None gave a settled structure with those electrons localised in the gap. A DX centre isn't ruled out.", "These further numbers aren't settled. A state at a charge of 0 isn't counted, since some of the charge is in a band. If it is counted, then by HSE06's own states, at +1 and 0, (+1/0) lies 0.14 eV inside the conduction band. The energy of an electron in a wide orbital depends on the cell. At its one k-point, the perfect crystal's lowest empty level lies 0.36 eV above the conduction-band bottom, and the electron gains up to 0.07 eV by exchange with itself."], "on_the_method": {"known_error": "Twenty donors' levels were 0.13 eV from measured ones on average, but the eight deeper than 0.1 eV were 0.3 off and the worst 1.2."}}, "run_times": {"this_property": ["Our DFT code, r²SCAN single point, 2 runs (16 atoms): 11 s (25 k-points) and 24 s (108 k-points) on 4 vCPUs (Intel Xeon).", "Our DFT code, r²SCAN single point with band energies (16 atoms, 25 k-points, bands at 35 k-points): 10 s on 16 vCPUs (Intel Xeon).", "Our DFT code, r²SCAN single point with band energies, 2 runs (16 atoms): 10 s (25 k-points, bands at 3 k-points) and 22 s (50 k-points, bands at 4 k-points) on 4 vCPUs (Intel Xeon).", "Our DFT code, HSE06 single point (16 atoms, 25 k-points): 54 s on 16 vCPUs (Intel Xeon).", "Our DFT code, r²SCAN DFPT Γ-point phonons, permittivity and Born charges with their ground state (16 atoms, 50 k-points, further k-points of its own for the field's response): 1.8 min on 16 vCPUs (Intel Xeon).", "pydefect, finite-size charge corrections, 15 runs: 2 to 3 s each on 4 vCPUs, summing to 31 s.", "Its runs, timed or not, include those on the perfect crystal, and the semilocal search for the defect's structures."]}}